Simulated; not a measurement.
{"formula": "Cu2HgSiSe2S2", "space_group": "Fmm2", "property": "point defect", "of": {"defect": "F on S's site"}, "method": {"name": "HSE06 supercell at one k-point, with the atoms held where r²SCAN left them after a search in PBEsol, and corrected for its size", "program": "VASP 6.6.1, with our DFT code for the band gap and the permittivities, and pydefect 0.10.1 for the correction"}, "notes": ["VASP then ran HSE06 on three of the defect's structures and on the perfect cell, with the atoms held. Those are the states that were stable in r²SCAN or might become so, and the hybrid hasn't tested any other charge. The valence-band top is the perfect cell's highest level, moved by r²SCAN's step from its k-point to the true top, and the gap of 1.3 eV is HSE06's by our DFT code. These values leave out spin–orbit coupling, which hardly changes the ground state's gap.", "Only the nearest neighbours are listed, so longer bonds may be left out.", "The remaining notes are on the crystal's structure and ground state.", "r²SCAN puts Cu's and Ag's filled d levels too high, so such a compound's gap is typically 0.6 to 1.1 eV too narrow, and can close."], "caution": "Some of these results are doubtful; see the notes after them.", "values": {"host_band_gap_eV": 1.32, "stable_charges": [1, -1], "transition_levels": [{"charges": "+1/-1", "above_valence_band_eV": 1.19, "below_conduction_band_eV": 0.13}]}, "structure": {"cell": {"a": 7.92, "b": 7.962, "c": 10.574}, "sites": [["Cu", "8b", 0.25, 0.25, 0], ["Hg", "4a", 0, 0, 0.2376], ["Si", "4a", 0, 0, 0.7272], ["Se", "8c", 0, 0.2195, 0.8681], ["S", "8d", 0.2167, 0, 0.6043]], "relaxed_in": "r²SCAN", "starting_structure": "a calculated one from the Open Quantum Materials Database"}, "ground_state": {"method": "r²SCAN", "program": "our DFT code", "energy_above_hull_meV_per_atom": 23, "magnetic_order": "none"}, "notes_on_the_results": {"notes": ["Charges from +1 to −1 were calculated, in a supercell of 48 atoms whose images lie 10.3 Å apart. There, at one mean-value k-point, away from Γ, VASP relaxed twelve defect structures with PBEsol, and then, with r²SCAN, the best at each charge that the defect held. A relaxation stops, often at its first step in the second functional, once it is predicted to gain under 4 meV more in the first or 8 meV in the second, and that gain is counted. One that runs out of steps may have up to 50 meV left. The size correction (after Kumagai and Oba) uses a static permittivity of 10.9 to 17.2 by axis, from our DFT code's perturbation theory with r²SCAN. That functional gives this crystal a direct gap of only 0.53 eV, so the permittivity is a rough one, from a coarse k-mesh that avoids the points of high symmetry.", "As the Fermi level rises through the gap, the defect's charge goes from +1 to −1. (+1/−1) lies 1.19 eV above the valence-band top and 0.13 eV below the conduction-band bottom. It takes more than one electron at once (negative U), and there the charge 0 lies 0.12 eV higher by a hydrogen-like estimate.", "Counting from the valence-band top, the study from r²SCAN's energies, in the same gap, has (+1/−1) at 1.09 eV.", "At a charge of +1, it has 1 Si at 1.61 Å, where S had 1 Si at 2.15 Å, 2 Cu at 2.29 Å and 1 Hg at 2.65 Å (of which 2 Cu are now 3.39 Å away and 1 Hg is now 3.39 Å away), and lies 0.7 Å off the site, and 2 Cu atoms have moved 0.8 Å away from the defect's site. At a charge of −1, it has 1 Si at 1.61 Å and 1 Hg at 2.61 Å, where S had 1 Si at 2.15 Å, 2 Cu at 2.29 Å and 1 Hg at 2.65 Å (of which 2 Cu are now 3.14 to 3.22 Å away), and lies 1.1 Å off the site, and one Hg atom has moved 1.5 Å towards the defect's site."], "on_the_method": {"known_error": "Twenty donors' levels were 0.13 eV from measured ones on average, but the eight deeper than 0.1 eV were 0.3 off and the worst 1.2."}}, "run_times": {"this_property": ["Our DFT code, r²SCAN single point (8 atoms, 4×4×4 k-mesh): 5 s on 4 vCPUs (AMD EPYC).", "Our DFT code, HSE06 single point with band energies (8 atoms, 5×5×5 k-mesh, bands at 2 k-points): 83 s on 16 vCPUs (AMD EPYC).", "Our DFT code, r²SCAN single point with band energies (8 atoms, 5×5×5 k-mesh, bands at 4 k-points): 11 s on 4 vCPUs (AMD EPYC).", "Our DFT code, r²SCAN DFPT permittivity and Born charges with their ground state (8 atoms, 4×4×4 k-mesh): 7.1 min on 4 vCPUs (AMD EPYC).", "Our DFT code, r²SCAN DFPT Γ-point phonons with their ground state (8 atoms, 4×4×4 k-mesh): 27 s on 16 vCPUs (AMD EPYC).", "pydefect, finite-size charge corrections, 13 runs: 2 to 3 s each on 4 vCPUs (AMD EPYC), summing to 27 s.", "Its runs, timed or not, include those on the perfect crystal, and the semilocal search for the defect's structures."]}}